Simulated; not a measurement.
{"formula": "K2TaF7", "space_group": "Pnma", "property": "relaxed structure and formation energy", "method": {"name": "r²SCAN", "program": "dft", "known_error": "On oxides and halides in our tests, it missed measured formation enthalpies by 0.07 eV per atom and volumes by 1% on average. Its competing phases and elements may have used any of our builds. Put on one zero, their energies agreed within 0.13 meV per atom in nine of ten, but about one magnetic run in fifty ended in another state."}, "notes": ["The values with spin–orbit coupling rest on a further run, with no atom moved. All the others leave it out.", "The hull is built from a list of measured and predicted phases of these elements, in the same method. Most of those were relaxed by a learned potential and then loosely by DFT, which in a few left the potential's cell as it was.", "In our tests the cohesive energies of 22 transition metals missed by 0.4 eV per atom on average, and a compound carries its elements' errors in proportion.", "A label such as K1 counts that element's sites, in the structure's order.", "The formation energy is relative to bcc K, bcc Ta and F₂ molecules.", "A real form can lie above another if it is made at high pressure or temperature. DFT can also misrank two forms, as r²SCAN puts rutile above anatase, and hcp Co above bcc.", "The gap of a halide in r²SCAN is typically 25 to 35% too narrow, by our tests."], "caution": "Some of these results are doubtful; see the notes after them.", "structure": {"cell": {"a": 9.963, "b": 5.748, "c": 11.282}, "sites": [["K", "4c", 0.023, 0.25, 0.1678], ["K", "4c", 0.1208, 0.25, 0.5555], ["Ta", "4c", 0.2541, 0.25, 0.8829], ["F", "4c", 0.3591, 0.25, 0.0319], ["F", "8d", 0.1013, 0.5287, 0.3487], ["F", "8d", 0.1522, 0.0284, 0.9795], ["F", "8d", 0.175, 0.0438, 0.7646]], "relaxed_in": "r²SCAN", "before_relaxation": {"source": "a calculated one from the Materials Project", "space_group": "Pnma", "cell": {"a": 9.603, "b": 5.723, "c": 11.509}, "sites": [["K", "4c", 0.0487, 0.25, 0.1647], ["K", "4c", 0.1298, 0.25, 0.546], ["Ta", "4c", 0.2576, 0.25, 0.8702], ["F", "4c", 0.3455, 0.25, 0.0265], ["F", "8d", 0.0878, 0.5277, 0.3514], ["F", "8d", 0.1404, 0.0267, 0.955], ["F", "8d", 0.1939, 0.0408, 0.7468]]}}, "values": {"formation_energy_eV_per_atom": -3.462, "energy_above_hull_meV_per_atom": 11, "cohesive_energy_eV_per_atom": 5.04, "band_gap_eV": 6.33, "gap_is_direct": true, "least_direct_gap_eV": 6.33, "density_g_per_cm3": 4.03, "volume_Å3_per_atom": 16.15, "magnetic_order": "none", "formation_energy_with_spin_orbit_eV_per_atom": -3.46, "band_gap_with_spin_orbit_eV": 6.28, "least_direct_gap_with_spin_orbit_eV": 6.28, "dimensions_of_bonding": 3, "is_polar": false, "nearest_neighbours_Å": {"Ta–F": 1.95, "K–F": 2.69}, "neighbours": {"K1": "8 F (4 at 2.71, 2 at 2.79 and 2 at 2.89 Å)", "K2": "11 F at 2.69 to 2.90 Å", "Ta": "7 F (2 at 1.95, 4 at 1.96 and 1 at 1.98 Å)", "F1, F2 and F3": "1 Ta at 1.96 to 1.98 Å and 3 K at 2.71 to 2.90 Å", "F4": "1 Ta at 1.95 Å and 2 K at 2.69 and 2.71 Å"}, "shortest_distances_of_other_pairs_Å": {"K–Ta": 3.69, "K–K": 3.95}, "lowest_mixture_of_other_formulas": [{"formula": "K3TaF8", "space_group": "P6_3mc", "share_of_atoms": 0.6, "formation_energy_eV_per_atom": -3.392, "structure_is_from": "the Materials Project"}, {"formula": "KTaF6", "space_group": "P4_2/mcm", "share_of_atoms": 0.4, "formation_energy_eV_per_atom": -3.513, "structure_is_from": "the Materials Project"}], "energy_above_that_mixture_meV_per_atom": -22}, "measured": ["Measured on K2TaF7 (P21/c): volume 15.84 Å³/atom (diffraction)."], "notes_on_the_results": {"notes": ["DFT reaches this structure both by itself and after a learned potential has taken the relaxation's first steps. No distortion of lower symmetry was looked for, except any that an order of spins or orbitals brings, so the crystal may be unstable against one.", "The crystal lies 11 meV per atom above another structure of this formula, a measured one (COD 1530889) in space group P2_1/c. That structure has a formation energy of −3.473 eV per atom and 15.6 Å³ per atom, and is listed with 40 atoms in its primitive cell. On its own mesh of k-points, that structure's gap is 6.4 eV in r²SCAN.", "The relaxed crystal is itself among the listed phases, one from the Materials Project, and the Materials Project or the COD lists a sample in its space group.", "No moments survive from a start with parallel spins.", "The band gap is direct, at Γ."]}, "run_times": {"relaxation_and_ground_state": ["The learned potential PET-MAD, first guess at the structure, which DFT may not use (40 atoms): 16 s on 4 vCPUs (AMD EPYC).", "r²SCAN single point, 3 runs (40 atoms): from 26 s to 30 s (both of those: 16 k-points, spin-polarised) on 16 vCPUs (Intel Xeon), summing to 83 s.", "r²SCAN single point (40 atoms, 12 k-points): 30 s on 4 vCPUs (Intel Xeon).", "r²SCAN relaxation, 2 runs (40 atoms): 25 s (16 k-points, 5 steps) and 26 s (12 k-points, 6 steps) on 16 vCPUs (Intel Xeon).", "r²SCAN single point with band energies (40 atoms, 16 k-points, bands at 54 k-points): 37 s on 16 vCPUs (Intel Xeon).", "r²SCAN single point with band energies (40 atoms, 16 k-points, bands at 4 k-points): 42 s on 4 vCPUs (Intel Xeon).", "r²SCAN+SOC single point with band energies (40 atoms, 12 k-points, bands at 10 k-points): 40 s on 16 vCPUs (Intel Xeon).", "Together these used 62 vCPU-minutes."]}}